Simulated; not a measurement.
{"material": "amorphous Zr₇₉Ti₂₁ oxide", "nominal_atomic_percent": {"O": 66.67, "Ti": 7.0, "Zr": 26.33}, "how_its_cells_were_made": "The learned potential PET-MAD-S 1.6 cooled 6 melts of about 100 atoms (starting temperature 3200 to 3900 K) at 71 to 240 K/ps, with its pressure corrected to DFT's, to 45% of their starting temperature, and then to 300 K in a few ps. VASP, in r²SCAN+rVV10 without spin, then relaxed each glass's atoms and volume at 0 K. Springs kept the hot anions from pairing. So fast a quench leaves more disorder than a real glass has, and the composition may really crystallise or unmix.", "cell": "Number 4 of 6. One cell's values scatter about the glass's.", "atoms_in_the_cell": {"O": 68, "Ti": 7, "Zr": 27}, "structure": {"method": "A learned potential's quench, last relaxed in r²SCAN+rVV10 by our DFT code.", "cubic_cell_side_angstrom": 10.693, "positions_angstrom": {"O": [[9.63, 7.1, 6.7], [9.92, 1.96, 1.8], [2.66, 4.22, 9.77], [2.18, 3.98, 3.12], [7.25, 10.56, 0.46], [7.91, 10.16, 3.74], [10.25, 10.16, 10.33], [3.75, 3.76, 7.37], [4.52, 7.83, 0.59], [0.46, 8.62, 8.4], [9.98, 7.69, 1.79], [1.39, 10.69, 6.56], [4.72, 7.5, 3.32], [6.12, 7.3, 5.71], [8.48, 5.11, 7.75], [8.29, 8.39, 10.03], [8.68, 2.22, 6.68], [2.56, 6.07, 4.77], [5.15, 4.9, 9.67], [3.85, 8.32, 6.6], [5.95, 9.83, 5.41], [10.56, 5.75, 3.47], [10.16, 10.35, 2.5], [2.7, 9.61, 9.05], [4.52, 10.6, 7.34], [2.46, 6.94, 2.21], [2.49, 9.09, 3.74], [1.62, 9.4, 1.02], [6.34, 5.05, 2.79], [7.67, 4.32, 9.89], [9.05, 4.58, 1.64], [10.4, 8.59, 4.37], [4.08, 7.07, 8.79], [8.39, 1.76, 9.42], [1.46, 8.17, 6.01], [1.7, 7.06, 10.06], [1.25, 1.34, 10.51], [7.59, 9.98, 7.33], [5.15, 2.19, 2.95], [10.58, 2.44, 4.19], [1.77, 5.84, 7.52], [5.79, 9.47, 9.27], [0.93, 2.08, 8.13], [10.31, 3.87, 9.21], [7.84, 2.01, 3.95], [7.27, 2.64, 1.2], [9.78, 6.43, 9.63], [6.04, 1.92, 5.75], [0.34, 4.07, 6.4], [4.36, 4.05, 4.58], [6.61, 4.39, 6.32], [4.22, 0.04, 0.46], [6.94, 6.42, 0.35], [7.0, 7.13, 8.06], [3.78, 0.74, 4.89], [5.45, 9.76, 2.35], [9.69, 0.31, 5.27], [0.59, 3.68, 0.73], [8.2, 7.48, 4.35], [2.07, 1.08, 2.46], [3.38, 1.56, 8.83], [2.3, 2.5, 5.6], [5.74, 2.41, 8.28], [9.92, 0.04, 7.81], [8.18, 4.9, 4.46], [4.22, 5.02, 1.34], [7.5, 8.05, 2.2], [4.96, 2.62, 0.19]], "Ti": [[0.85, 0.33, 1.36], [9.39, 1.18, 3.45], [1.24, 3.11, 9.79], [9.17, 8.88, 3.05], [7.91, 6.36, 9.44], [4.35, 3.33, 9.25], [4.18, 10.61, 9.31]], "Zr": [[0.05, 1.91, 6.29], [5.77, 8.7, 7.28], [2.41, 4.48, 6.07], [3.52, 8.94, 1.94], [5.83, 1.1, 1.37], [0.22, 3.88, 2.71], [3.24, 2.27, 3.63], [6.15, 4.35, 0.77], [8.37, 6.04, 2.77], [3.49, 6.18, 10.45], [7.75, 6.2, 6.08], [8.36, 10.42, 9.27], [1.01, 0.13, 8.8], [2.94, 9.75, 5.57], [6.5, 3.58, 4.44], [10.65, 8.08, 10.54], [4.23, 1.82, 6.71], [2.39, 7.72, 7.99], [7.52, 3.26, 7.92], [6.33, 8.51, 3.96], [9.09, 3.09, 0.19], [10.49, 5.46, 7.84], [3.96, 5.64, 3.21], [7.5, 0.51, 5.61], [10.37, 9.07, 6.44], [6.46, 8.59, 0.49], [1.24, 7.28, 3.85]]}}, "density": {"method": "The volume that VASP's r²SCAN+rVV10 gave after the learned potential's quench.", "known_error": "It was 4% from the measured density (root mean square) in 45 oxide glasses and dense films.", "g_per_cm3": 5.28}, "thermal_conductivity": {"method": "Calculated by the harmonic theory of Allen and Feldman, in r²SCAN+rVV10 without spin, by our plane-wave PAW DFT code. That relaxed the cell's atoms again at its volume, to 0.003 eV/Å, and found its force constants by perturbation theory, at 500 eV and Γ. They were interpolated to 4×4×4 wavevectors, with the long-ranged forces of the Born charges. A mode's diffusivity sums its couplings to the others by the heat flux, and we gave that sum's delta function a Gaussian's standard deviation of 1.1 meV, which is four spacings of the lower half of the modes. The modes have Bose–Einstein statistics, and the structure is frozen at every temperature. Anharmonicity, the long free paths of sound waves, any electrons' heat and a film's interfaces are left out.", "known_error": "It usually reads low, and it failed its check on films. For about 55 bulk oxide glasses at room temperature, it gave a median 0.8 of the measured value, and 0.65 to 1.1 for eight in ten. About a quarter of those were measured as diffusivities, which we multiplied by our own heat capacities. For 19 oxide and nitride films the median was 0.8 too, but that range was 0.5 to 1.6, and it predicted the changes between one laboratory's films no better than assuming none. In–Zn and In–Ga–Zn oxides read 0.45 to 0.75, and no oxide of Hf or Zr could be checked. Other temperatures are nearly unchecked, and the cold values can be much lower still, as Si₃N₄'s was at 100 K.", "at_300_k_w_per_m_k": 1.08, "along_x_y_and_z_at_300_k_w_per_m_k": [0.992, 1.11, 1.14], "by_temperature_w_per_m_k": {"100 K": 0.484, "150 K": 0.715, "200 K": 0.883, "250 K": 1.0, "300 K": 1.08, "400 K": 1.18, "500 K": 1.24, "600 K": 1.27}}, "dielectric_response": {"method": "Perturbation theory in r²SCAN+rVV10 by our DFT code, on a shifted 2×2×2 mesh, with the ions' part from the harmonic modes at Γ. One soft mode can dominate that part in a cell.", "known_error": "These weren't themselves checked against measurements. In 356 oxide cells both constants were a median 2% above those of a method in VASP, whose static constant erred by about 25% against measured oxides. That one was 1.6 to 1.8 times too high for five of nine films with much La or Zr, and only 0.4 to 0.6 of the four highest measured constants, those of Nb₂O₅, SrTa₂O₆, LaLuO₃ and a bismuth borate.", "electronic_dielectric_constant": 4.97, "static_dielectric_constant": 24.8, "mean_born_charges_e": {"O": -2.6, "Ti": 4.95, "Zr": 5.26}}, "notes_on_the_results": {"remarks": ["1 of the 6 melts showed Bragg peaks at first, and ended amorphous only when cooled again, faster."]}, "run_times": ["r²SCAN+rVV10 relaxation, perturbation theory with a field and Allen–Feldman sums in our DFT code (102 atoms): 572 s on 16 vCPUs (AMD EPYC)."]}